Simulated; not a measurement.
{"formula": "AgCuAlF6", "space_group": "P-31c", "property": "magnetic ground state among collinear orders", "method": {"name": "r²SCAN", "program": "dft", "known_error": "On insulators without a U in our tests, it told rightly whether a magnet has a net moment or is an antiferromagnet in 124 of 135, missed measured ordered moments by 0.4 μB on average, and gave an order to 9 of 22 that really have none. Its competing phases and elements may have used one too. Put on one zero, their energies agreed within 0.13 meV per atom in nine of ten, but about one magnetic run in fifty ended in another state."}, "notes": ["The moments are spins alone, and a site's is that within a sphere whose radius is about 0.4 of its atom's shortest bond."], "caution": "Some of these results are doubtful; see the notes after them.", "values": {"magnetic_order": "antiferromagnetic", "kind_of_order_is_decided_in_this_method": false, "net_moment_μB_per_formula_unit": 0.0, "site_moments_μB": {"Cu": [0.77, -0.77], "F": [0.06, -0.06, 0.02, -0.02]}, "list_of_orders_from_another_structure_or_filling": [{"order": "the ground state's order (spins opposed in none of the Cu–Cu pairs at 5.06 Å, none at 5.18 Å, all at 5.88 Å and all at 6.00 Å)", "energy_meV_per_magnetic_atom": -0.3}, {"order": "spins opposed in all of the Cu–Cu pairs at 5.06 Å, half at 5.18 Å, half at 5.88 Å and none at 6.00 Å", "energy_meV_per_magnetic_atom": -0.2}, {"order": "spins opposed in all of the Cu–Cu pairs at 5.06 Å, half at 5.18 Å, half at 5.88 Å and all at 6.00 Å", "energy_meV_per_magnetic_atom": -0.2}, {"order": "parallel spins", "energy_meV_per_magnetic_atom": 0}]}, "structure": {"cell": {"a": 5.139, "c": 10.279}, "sites": [["Ag", "2b", 0, 0, 0], ["Cu", "2c", "1/3", "2/3", 0.25], ["Al", "2d", "2/3", "1/3", 0.25], ["F", "12i", 0.0309, 0.3867, 0.6506]], "relaxed_in": "r²SCAN", "starting_structure": "a calculated one from the Alexandria database"}, "ground_state": {"method": "r²SCAN", "program": "dft", "energy_above_hull_meV_per_atom": 50}, "notes_on_the_results": {"notes": ["By their coarse meshes of k-points, the list's energies can be several meV off.", "The runs in the list of orders had another structure, spin state or filling of the orbitals than the ground state, so their energies don't measure the coupling of its spins.", "The lowest orders that were compared lie within 1 meV per magnetic atom of each other, so in this method the crystal would order only below about 10 K, if at all, unless other pairs of spins couple more strongly.", "The magnetic order is undecided, since the lowest states are too close to rank with confidence. One of them has a net moment of 1.0 μB per formula unit, and the values are for another. Spins are parallel out to 5.14 Å, and opposed in all of the Cu–Cu pairs at 5.93 Å and in all at 7.85 Å. The spins form alternating (001) layers, 5.1 Å apart.", "This is the lowest state found from 21 collinear starts. The list's distances and energies, per Cu, are from rougher runs with fewer k-points, on one structure close to the final one. With the two compared states relaxed and with the full k-points, this state lies 0.3 meV per Cu below parallel spins. The gap depends on the order: in r²SCAN and on the same k-points, another state, with a net moment of 1.0 μB per formula unit, has a gap that is 0.11 eV narrower. The list leaves out further states, from 0.0 up.", "Parallel spins gain 237 meV per Cu on leaving the crystal's symmetry, under which the electrons share a degenerate level's orbitals equally. That comes from filling some of those orbitals rather than others, together with the distortion, and mostly from the filling if the atoms hardly move. The comparison of the orders allows for it.", "A distortion to a lower symmetry strains the crystal by up to 1.7% and shifts atoms by up to 0.09 Å, which is averaged out in the structure that is given. Before that averaging, Cu has 6 F (2 at 1.90, 2 at 2.07 and 2 at 2.11 Å).", "Without a U, the gap in r²SCAN of a compound with moments on an open d shell can be several times too narrow."]}}